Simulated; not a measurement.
{"formula": "FeZr2S4", "space_group": "Cm", "property": "magnetocrystalline anisotropy and orbital moments", "method": {"name": "r²SCAN with spin–orbit coupling, by second variation with a local stand-in for r²SCAN's exchange–correlation kernel in the spins' response", "program": "dft", "known_error": "On insulators with first-row d³ or high-spin d⁵ ions in our tests, it missed the measured anisotropy by up to 0.35 meV per magnetic atom."}, "notes": ["These values belong to the calculated collinear order, which may well not be the real one, and another order would have others.", "Orbital moments are means over a site's atoms, within atomic spheres, in second variation, and positive where parallel to the atom's spin.", "The finest k-mesh has 480 points, with 155 empty bands and a smearing of 0.05 eV.", "The anisotropy is for 0 K, and includes the dipolar energy. We haven't tested the orbital moments against measurements.", "An element's sites are numbered as they come in the structure.", "The remaining notes are on the crystal's structure and ground state.", "r²SCAN's large moments can open a gap in a chalcogenide or pnictide of Fe, Co or Ni that is really a metal, as FeSe is, though a real gap may also be over twice as wide.", "r²SCAN can choose the wrong magnetic order, or give one to a crystal that really has none.", "r²SCAN puts the magnetic metals Cr, Fe and Co too low in energy beside many of their compounds, so this crystal's energy above the hull may be too high."], "caution": "Some of these results are doubtful; see the notes after them.", "values": {"anisotropy_constant_MJ_per_m3": 0.13, "anisotropy_energy_meV_per_magnetic_atom": 0.12, "easy_axis": "[0.45 −0.02 1]", "hard_axis": "[0.01 1 −0.01]", "direction_is_clear_of_the_known_error": false, "orbital_moments_μB": {"spins along [0.45 −0.02 1]": {"Fe": 0.047, "Zr1": -0.005}, "spins along [−0.51 0.15 1]": {"Fe": 0.048, "Zr1": 0.0}}}, "structure": {"cell": {"a": 13.494, "b": 3.693, "c": 6.325, "beta": 117.74}, "sites": [["Fe", "2a", 0, 0, 0], ["Zr", "2a", 0.1819, 0, 0.859], ["Zr", "2a", 0.6765, 0, 0.3302], ["S", "2a", 0.0573, 0, 0.3978], ["S", "2a", 0.3055, 0, 0.3041], ["S", "2a", 0.5501, 0, 0.8729], ["S", "2a", 0.8042, 0, 0.804]], "relaxed_in": "r²SCAN", "starting_structure": "a calculated one from the Materials Project"}, "ground_state": {"method": "r²SCAN", "program": "dft", "energy_above_hull_meV_per_atom": 25, "magnetic_order": "antiferromagnetic"}, "notes_on_the_results": {"notes": ["In the calculated order, spins are opposed in all of the Fe–Fe pairs at 3.69 Å. The real crystal's pattern can be another.", "Spin–orbit coupling is added to the collinear state by second variation. In r²SCAN the spin moments within atomic spheres are Fe ±2.55, Zr1 ±0.06 μB. Without spin–orbit coupling, and on a rough k-mesh, the gap is about 0.4 eV.", "The easiest direction comes out as [0.45 −0.02 1]. Spins along [−0.51 0.15 1] cost 0.116 meV per magnetic atom more, and along [0.01 1 −0.01], the hardest, 0.220. The barrier between the first two is K = 0.134 MJ/m³, to within about 0.001 from the k-points and their smearing. In our tests on insulators semilocal functionals have missed by as much as this K, so which direction is easiest is in some doubt. The order has less symmetry than the crystal, and this is for the domain whose spins are reversed by the shortest step along [110] and kept by that along [1 −1 0].", "In meV per magnetic atom, the energy along [−0.51 0.15 1] less that along [0.45 −0.02 1] is made of +0.116 from spin–orbit coupling in second variation and +0.001 from the dipolar fields of every atom's moment, an anion's too (without a sample's shape). Half the change in each element's spin–orbit energy is Fe +0.110, Zr +0.014, S −0.008. That splits what two elements cause together equally between them, and would add up to the first part if second order were exact.", "The DFT code's own check of how the spins respond is poor here, so second variation may be far off a self-consistent result.", "The remaining notes are on the crystal's structure and ground state.", "Learned potentials relaxed some other structures of this formula and put them higher, and DFT didn't calculate them, so one may still be lower.", "A non-collinear magnetic order, of which none was calculated, is likely to be lower."]}, "run_times": {"this_property": ["r²SCAN single point with force-theorem magnetic anisotropy, 2 runs (14 atoms, 60 k-points, spin-polarised): 71 s and 5.6 min (480-point k-mesh for the non-self-consistent bands) on 16 vCPUs (AMD EPYC).", "pymatgen, Ewald sums of magnetic dipoles: 1 s on 4 vCPUs (AMD EPYC).", "Together these used 1.8 vCPU-hours."]}}